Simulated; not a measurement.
{"property": "binding energies and charge levels of a defect pair", "host": "orthorhombic Si₂N₂O", "formula": "Si2N2O", "space_group": "Cmc2_1", "defect": "C on a site of N next to P on a site of Si", "symbol": "C_N–P_Si", "method": "The defects' values and the gaps are calculated by DFT, and not measured. The main ones are the hybrid HSE06's, with PBE0's and r²SCAN's beside them where those were obtained. The program is the DFT code, a plane-wave PAW code, at 420 eV, with one mean-value k-point in each supercell. In every functional the cell is held at r²SCAN's lattice, and the host's sites and the distances between them are r²SCAN's. At each charge r²SCAN relaxed many starts in the small cell (sites, bonds made or broken, spins and random moves), and the best of those in the main cell. HSE06 then relaxed the best few at the charges that might be stable, with further starts where a carrier might settle on one atom. PBE0, whose gap is wider, relaxed HSE06's lowest states again. Charged cells have Kumagai and Oba's correction (Phys. Rev. B 89, 195205), by our own code, with the static permittivity. Band edges are the perfect crystal's in the same functional, a hybrid's from a coarse mesh plus r²SCAN's change to a fine one, and they aren't shifted to the measured gap. As a check of the size, r²SCAN's lowest structures were relaxed again in the large cell. There is no spin–orbit coupling, dispersion term or vibrational energy. Each run's spin is collinear and fixed. Open shells with no net spin were tried only on dangling bonds in a covalent crystal, or where some moments had turned over by themselves. Holes on separate anions were mostly tried only with parallel spins, so their net spin is undecided.", "known_error": "Against 60 measured levels of pairs, most of them in Si and none a deep one in an oxide, this method's HSE06 missed by 0.09 eV on average and by at most 0.42, so close levels or spins may be in the wrong order, and 14 of the 60 came out metastable or at or beyond a band's edge. Against 18 measured binding energies HSE06 missed by 0.21 eV on average and by at most 0.74, nearly always binding too strongly. Other functionals' values weren't checked against measurements. Levels in wide-gap oxides and nitrides are probably less sure, since they move with the share of exact exchange. The large cell moved about 95% of r²SCAN's levels and bindings by 0.09 eV or less, though it tends to move a layered host's further. Searching 61 defects again, with three times the random moves, found a lower state in HSE06 for 5 of them, by 0.2 to 0.5 eV, and at 7 of 183 stable charges.", "definitions": "The two parts are nearest neighbours of their kinds of site, and an interstitial lies beside its partner or on an atom beside it. A binding energy is the separate parts' energy less the pair's, so it's positive where they attract. At a fixed charge the parts share it in the cheapest way that their counted states allow, which may leave a hole (h⁺) or an electron (e⁻) to the crystal. At a given Fermi level each has its own stable charge, and electrons come and go at that level. A neutral defect is the lowest of its neutral state and its charged ones with their carriers given to the crystal, at the band's edge or self-trapped. Each charge has the lowest sites, shape and spin that were found for it, so a level may join states on unlike sites. Levels are thermodynamic. Stable charges, structures and unlabelled values are HSE06's. A level at or just beyond an edge is of a localised state, and may lie inside the real gap, above all where HSE06's is too narrow. Another functional's values are for the same charges, from its own valence band, and may lie outside its own gap. They're left out where no such state was obtained in it, or its lowest isn't counted. A state isn't counted if a carrier has over 30% of its weight spread on the far half of the atoms, so shallow, hydrogen-like levels are missing, and such a donor or acceptor shows as charged across the gap. Nor is one in which the host breaks down at an extreme charge, by joining its anions with more holes than the parts bring or by further atoms leaving their sites, though most that have a milder charge's shape do count, as do most pairs with v_O at +2. Such states weren't searched in full. A state's energy is its cell's less the perfect cell's, with its electrons exchanged at the valence band's top and no reservoir for its atoms. Its nearest atoms are in Å from its middle. An atom's moment is the spin in its share of the cell, which can be a neighbour's dangling bond's. A small v is a vacancy.", "notes_with_values_in_HSE06_unless_they_name_another_method": ["Some of these results are doubtful; see the notes after them."], "band_gap_eV": {"HSE06": 6.61, "PBE0": 7.36, "r2SCAN": 5.61}, "binding_energies": {"at_fixed_charge": [{"reaction": "C_N(0) + P_Si(+1) → C_N–P_Si(+1)", "binding_eV": {"HSE06": 0.45, "PBE0": 0.45, "r2SCAN": 0.48, "r2SCAN_in_the_large_cell": 0.48}}, {"reaction": "C_N(-1) + P_Si(+1) → C_N–P_Si(0)", "binding_eV": {"HSE06": 1.72, "PBE0": 1.72, "r2SCAN": 1.72, "r2SCAN_in_the_large_cell": 1.73}}, {"reaction": "C_N(-1) + P_Si(-1) → C_N–P_Si(-2)", "binding_eV": {"HSE06": -0.26, "PBE0": -0.26, "r2SCAN": -0.24, "r2SCAN_in_the_large_cell": -0.25}}], "by_fermi_level_in_HSE06": [{"fermi_level": "the valence band's top", "reaction": "C_N(+1) + P_Si(+1) + e⁻ → C_N–P_Si(+1)", "binding_eV": {"HSE06": 0.32}}, {"fermi_level": "mid-gap", "reaction": "C_N(-1) + P_Si(+1) → C_N–P_Si(0)", "binding_eV": {"HSE06": 1.72}}, {"fermi_level": "the conduction band's bottom", "reaction": "C_N(-1) + P_Si(-3) → C_N–P_Si(-2) + 2 e⁻", "binding_eV": {"HSE06": -1.44}}], "between_neutral_defects_in_HSE06": {"binding_eV": {"HSE06": 4.43}, "with_their_carriers_in_the_crystal": []}, "further_apart_in_r2SCAN": {"charge": 0, "about": "Some pairings beyond nearest neighbours, on the nearest pair's kinds of site, each relaxed once at its spin, with no search. A negative energy means that it's bound more strongly.", "pairings": [{"sites_apart_Å": 3.21, "energy_above_the_nearest_pair_eV": {"r2SCAN": 1.01}}, {"sites_apart_Å": 3.23, "energy_above_the_nearest_pair_eV": {"r2SCAN": 1.04}}, {"sites_apart_Å": 3.47, "energy_above_the_nearest_pair_eV": {"r2SCAN": 1.02}}, {"sites_apart_Å": 3.89, "energy_above_the_nearest_pair_eV": {"r2SCAN": 1.06}}, {"sites_apart_Å": 3.9, "energy_above_the_nearest_pair_eV": {"r2SCAN": 1.06}}]}}, "stable_charges_in_HSE06": [1, 0, -2], "charge_transition_levels": [{"transition": "(+1/0)", "above_valence_band_eV": {"HSE06": 1.42, "PBE0": 1.81, "r2SCAN": 0.83, "r2SCAN_in_the_large_cell": 0.83}, "below_conduction_band_in_HSE06_eV": 5.19}, {"transition": "(0/-2)", "above_valence_band_eV": {"HSE06": 5.67, "PBE0": 6.06, "r2SCAN": 4.95, "r2SCAN_in_the_large_cell": 4.96}, "below_conduction_band_in_HSE06_eV": 0.93}], "levels_of_metastable_charges_between": [{"transition": "(0/-1)", "above_valence_band_eV": {"HSE06": 6.35, "r2SCAN": 5.55}, "below_conduction_band_in_HSE06_eV": 0.25}, {"transition": "(-1/-2)", "above_valence_band_eV": {"HSE06": 5.0, "r2SCAN": 4.34}, "below_conduction_band_in_HSE06_eV": 1.61}], "parts_alone": {"C_N": {"stable_charges_in_HSE06": [1, 0, -1], "charge_transition_levels": [{"transition": "(+1/0)", "above_valence_band_eV": {"HSE06": 0.13, "PBE0": 0.49, "r2SCAN": -0.35, "r2SCAN_in_the_large_cell": -0.35}, "below_conduction_band_in_HSE06_eV": 6.48}, {"transition": "(0/-1)", "above_valence_band_eV": {"HSE06": 2.68, "PBE0": 3.08, "r2SCAN": 2.07, "r2SCAN_in_the_large_cell": 2.07}, "below_conduction_band_in_HSE06_eV": 3.92}]}, "P_Si": {"stable_charges_in_HSE06": [1, -1, -3], "charge_transition_levels": [{"transition": "(+1/-1)", "above_valence_band_eV": {"HSE06": 4.68, "PBE0": 5.07, "r2SCAN": 3.96, "r2SCAN_in_the_large_cell": 3.97}, "below_conduction_band_in_HSE06_eV": 1.92}, {"transition": "(-1/-3)", "above_valence_band_eV": {"HSE06": 6.01, "PBE0": 6.41, "r2SCAN": 5.29, "r2SCAN_in_the_large_cell": 5.27}, "below_conduction_band_in_HSE06_eV": 0.59}], "levels_of_metastable_charges_between": [{"transition": "(+1/0)", "above_valence_band_eV": {"HSE06": 5.4, "r2SCAN": 4.61}, "below_conduction_band_in_HSE06_eV": 1.21}, {"transition": "(0/-1)", "above_valence_band_eV": {"HSE06": 3.97, "r2SCAN": 3.32}, "below_conduction_band_in_HSE06_eV": 2.64}, {"transition": "(-1/-2)", "above_valence_band_eV": {"HSE06": 6.38, "PBE0": 6.76, "r2SCAN": 5.57, "r2SCAN_in_the_large_cell": 5.59}, "below_conduction_band_in_HSE06_eV": 0.23}, {"transition": "(-2/-3)", "above_valence_band_eV": {"HSE06": 5.65, "PBE0": 6.05, "r2SCAN": 5.0, "r2SCAN_in_the_large_cell": 4.95}, "below_conduction_band_in_HSE06_eV": 0.95}]}}, "states": [{"method": "HSE06", "charge": 2, "stable_for_fermi_levels_eV": null, "net_spin_μB": 0, "structure": "One C lies on a 3-fold site of N, with 1 P at 1.78 Å and 2 Si at 1.88 to 1.89 Å. One P lies on a 4-fold site of Si, with 1 O at 1.54 Å, 2 N at 1.62 to 1.63 Å and 1 C at 1.78 Å. Those two atoms are 1.78 Å apart.", "energy_eV": {"HSE06": 16.98}, "of_which_Kumagai_Oba_correction_eV": 1.048}, {"method": "HSE06", "charge": 1, "stable_for_fermi_levels_eV": [0.0, 1.42], "net_spin_μB": 1, "structure": "One C lies on a 3-fold site of N, with 1 P at 1.73 Å and 2 Si at 1.83 to 1.85 Å. One P lies on a 4-fold site of Si, with 1 O at 1.55 Å, 2 N at 1.63 to 1.64 Å and 1 C at 1.73 Å. Those two atoms are 1.73 Å apart. Its largest moments, in μB, are 0.78 on C.", "energy_eV": {"HSE06": 16.088}, "of_which_Kumagai_Oba_correction_eV": 0.273, "nearest_atoms": ["C -0.44 0.64 0.38", "P 0.44 -0.64 -0.38", "O 1.95 -0.32 -0.15", "N 0.07 -0.74 -1.97", "N 0.08 -2.06 0.37", "Si -0.87 0.51 2.16", "Si -0.88 2.25 -0.40"]}, {"method": "HSE06", "charge": 0, "stable_for_fermi_levels_eV": [1.42, 5.67], "net_spin_μB": 0, "structure": "One C lies on a 3-fold site of N, with 1 P at 1.65 Å and 2 Si at 1.78 Å. One P lies on a 4-fold site of Si, with 1 O at 1.59 Å, 1 C at 1.65 Å and 2 N at 1.67 Å. Those two atoms are 1.65 Å apart.", "energy_eV": {"HSE06": 17.504}, "of_which_Kumagai_Oba_correction_eV": 0, "nearest_atoms": ["C 0.15 0.06 -0.81", "P -0.15 -0.06 0.81", "O -1.66 -0.32 1.20", "N 0.69 -1.28 1.57", "N 0.22 1.38 1.58", "Si 1.15 -1.18 -1.61", "Si -0.19 1.61 -1.61"]}, {"method": "HSE06", "charge": -1, "stable_for_fermi_levels_eV": null, "net_spin_μB": 1, "structure": "One C lies on a 3-fold site of N, with 1 P at 1.71 Å and 2 Si at 1.77 Å. One P lies on a 4-fold site of Si, with 1 C at 1.71 Å, 1 O at 1.74 Å and 2 N at 1.74 to 1.86 Å. Those two atoms are 1.71 Å apart. Its largest moments, in μB, are 0.45 on P, 0.20 on N and 0.17 on O.", "energy_eV": {"HSE06": 23.856}, "of_which_Kumagai_Oba_correction_eV": 0.253}, {"method": "HSE06", "charge": -2, "stable_for_fermi_levels_eV": [5.67, 6.61], "net_spin_μB": 0, "structure": "One P lies between the sites, with 1 O at 1.63 Å, 1 C at 1.75 Å and 1 N at 1.82 Å. One C lies 0.30 Å from a 3-fold site of N, with 1 P at 1.75 Å and 2 Si at 1.76 Å. A 4-fold site of Si is empty, 1.24 Å from the P and 1.69 Å from the C. Those two atoms are 1.75 Å apart.", "energy_eV": {"HSE06": 28.851}, "of_which_Kumagai_Oba_correction_eV": 1.029, "nearest_atoms": ["P 0.44 0.65 0.28", "C -0.29 -0.31 -0.98", "O 1.46 -0.29 1.14", "N -0.93 1.00 1.42", "Si -1.44 0.78 -1.74", "Si -0.11 -1.94 -1.62", "N -0.57 -1.95 1.51"], "next_state_found": {"method": "HSE06", "higher_by_eV": {"HSE06": 0.05}, "net_spin_μB": 0, "structure": "One P lies between the sites, with 1 O at 1.63 Å and 2 N at 1.75 to 1.78 Å. One C lies on a 3-fold site of N, with 3 Si at 1.75 to 1.76 Å. A 4-fold site of Si is empty, 1.23 Å from the P and 3.43 Å from the C. Those two atoms are 2.72 Å apart."}}, {"method": "HSE06", "charge": -3, "stable_for_fermi_levels_eV": null, "net_spin_μB": 1, "structure": "One P lies between the sites, with 1 O at 1.67 Å and 1 C at 1.75 Å. One C lies 0.42 Å from a 3-fold site of N, with 1 P at 1.75 Å and 2 Si at 1.76 Å. A 4-fold site of Si is empty, 1.62 Å from the P and 1.79 Å from the C. Those two atoms are 1.75 Å apart. Its largest moments, in μB, are 0.57 on P.", "energy_eV": {"HSE06": 35.857}, "of_which_Kumagai_Oba_correction_eV": 2.297}, {"method": "HSE06", "charge": -4, "stable_for_fermi_levels_eV": null, "net_spin_μB": 0, "structure": "One P lies between the sites, with 1 C at 1.72 Å, 1 O at 1.72 Å and 1 Si at 2.39 Å. One C lies 0.45 Å from a 3-fold site of N, with 1 P at 1.72 Å and 2 Si at 1.75 Å. A 4-fold site of Si is empty, 2.51 Å from the P and 1.98 Å from the C. Those two atoms are 1.72 Å apart.", "energy_eV": {"HSE06": 42.267}, "of_which_Kumagai_Oba_correction_eV": 3.973}], "search": {"charges_tried": [-6, -5, -4, -3, -2, -1, 0, 1, 2], "r2SCAN_relaxations_in_the_small_cell": 437, "r2SCAN_relaxations_in_the_main_cell": 55, "HSE06_relaxations": 28}, "host_crystal": {"lattice": "relaxed in r²SCAN", "primitive_cell_Å": ["0.0000 0.0000 4.8561", "4.4422 2.7507 0.0000", "-4.4422 2.7507 0.0000"], "atoms_Å": ["Si -2.8714 3.5795 4.8557", "Si 2.8714 1.9219 2.4276", "Si 2.8714 3.5795 4.8557", "Si -2.8714 1.9219 2.4276", "O 0.0000 1.1598 0.2482", "O 0.0000 4.3416 2.6763", "N -2.5025 3.4336 3.1812", "N 2.5025 2.0679 0.7531", "N 2.5025 3.4336 3.1812", "N -2.5025 2.0679 0.7531"], "static_permittivity_in_r2SCAN_xx_yy_zz": [5.3, 6.1, 6.4], "supercells": {"small": {"atoms": 80, "nearest_image_Å": 10.4}, "main": {"atoms": 160, "nearest_image_Å": 13.5, "matrix": [[-2, 2, 1], [-2, -2, -1], [0, -2, 1]], "k_point": [0.23, 0.27, -0.25]}, "large": {"atoms": 320, "nearest_image_Å": 17.2}}}, "notes_on_the_results": {"notes_with_values_in_HSE06_unless_they_name_another_method": ["C_N–P_Si(-4) has a state in which atoms of the host have left their sites, which isn't counted, whether the host or a guest holds the further electrons. It would lie under the more positive charges for a Fermi level above 6.45 eV.", "P_Si(-3) has more electrons than such parts usually hold, near the conduction band, so some may be the host's own.", "P_Si(-5) has a state in which atoms of the host have left their sites, which isn't counted, whether the host or a guest holds the further electrons. It would lie under the more positive charges for a Fermi level above 6.44 eV."]}, "run_times": ["search of many r²SCAN relaxations, four at a time, in the small cell, 12 runs (80 atoms): 452 to 1,105 s each on 16 vCPUs (AMD EPYC, Intel Xeon).", "r²SCAN relaxation, in the main cell, 61 runs: 28 to 197 s each on 8 vCPUs (AMD EPYC, Intel Xeon).", "HSE06 band edges, in the primitive cell (10 atoms): 25 s on 32 vCPUs (AMD EPYC).", "r²SCAN band edges, in the primitive cell, 2 runs (10 atoms): 5 to 22 s each on 32 vCPUs (AMD EPYC).", "HSE06 relaxation, in the main cell, 29 runs: 6 to 18 s each on one H100.", "r²SCAN relaxation, in the large cell, 5 runs: 4 to 8 s each on one H100.", "PBE0 relaxation, in the main cell, 5 runs: 5 to 7 s each on one H100.", "PBE0 band edges, in the primitive cell (10 atoms): 18 s on 32 vCPUs (AMD EPYC)."]}